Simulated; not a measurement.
{"series": "A free film of a compound in the phase polar orthorhombic (Pca2₁) with (100) faces, 6 layers of cations thick, at its crystal's own lattice, with 1 × (O added as a peroxide) on each face of the cell", "what_changes": "the compound", "about": "These values are gathered from the members' own records, and the series may have further members that aren't given here. A pair of members is compared in the methods that have both. The methods disagree on it if two put it in opposite orders, each by more than any stated margin, and it's otherwise too close to tell if one is within that margin. Signs are counted likewise. A percentage is null where the mean size is within the margin. Agreement between methods doesn't show that they're right.", "quantities": [{"quantity": "the mean surface energy of its two faces, against free O2 at 0 K, in J/m²", "methods_and_checks": ["Single points, in VASP unless another code is named, on r²SCAN+rVV10 structures that the learned potential PET-MAD searched, at 0 K with static nuclei. One-shot HSE06 is HSE06's energy and levels on r²SCAN+rVV10's orbitals, without self-consistency. It hasn't been checked against measurements. A search with twice the effort, from another seed, found a lower form, by over 0.02 J/m², in 3 of 34 films with an ending or moved ions that keep their phase. The largest gain was 0.09 J/m², or 8% of their mean surface energy. The records give the forms so found, but a film with no such start may have missed as much."], "members": [{"member": "HfO2", "note": "The bare film that its change counts from is only metastable, 0.06 J/m² over one that has left the phase, in r²SCAN+rVV10.", "r²SCAN+rVV10": 1.957, "r²SCAN": 1.757, "PBEsol": 1.592, "LDA": 1.668, "one-shot HSE06": 1.709, "HSE06": 1.7}, {"member": "ZrO2", "note": "A film that we count as having left this phase is 0.03 J/m² lower in r²SCAN+rVV10. The bare film that its change counts from is only metastable, 0.03 J/m² over one that has left the phase, in r²SCAN+rVV10.", "r²SCAN+rVV10": 1.728, "r²SCAN": 1.544, "PBEsol": 1.396, "LDA": 1.478, "one-shot HSE06": 1.518, "HSE06": 1.51}, {"member": "Hf0.5Zr0.5O2", "note": "The bare film that its change counts from is only metastable, 0.04 J/m² over one that has left the phase, in r²SCAN+rVV10.", "r²SCAN+rVV10": 1.84, "r²SCAN": 1.648, "PBEsol": 1.493, "LDA": 1.573, "one-shot HSE06": 1.611, "HSE06": 1.603}], "agreement": {"margin": 0.02, "all methods": {"on_each_member's_sign": {"agree": 3, "disagree": 0}, "on_each_pair's_order": {"agree": 3, "disagree": 0}}, "r²SCAN against r²SCAN+rVV10": {"on_each_member's_sign": {"agree": 3, "disagree": 0}, "on_each_pair's_order": {"agree": 3, "disagree": 0}, "mean_difference": -0.192, "mean_absolute_difference_as_percent_of_the_mean_size": 10.4, "mean_absolute_difference_in_changes_between_members_as_percent_of_their_mean_size": 7.0}, "PBEsol against r²SCAN+rVV10": {"on_each_member's_sign": {"agree": 3, "disagree": 0}, "on_each_pair's_order": {"agree": 3, "disagree": 0}, "mean_difference": -0.348, "mean_absolute_difference_as_percent_of_the_mean_size": 18.9, "mean_absolute_difference_in_changes_between_members_as_percent_of_their_mean_size": 14.4}, "LDA against r²SCAN+rVV10": {"on_each_member's_sign": {"agree": 3, "disagree": 0}, "on_each_pair's_order": {"agree": 3, "disagree": 0}, "mean_difference": -0.269, "mean_absolute_difference_as_percent_of_the_mean_size": 14.6, "mean_absolute_difference_in_changes_between_members_as_percent_of_their_mean_size": 17.0}, "one-shot HSE06 against r²SCAN+rVV10": {"on_each_member's_sign": {"agree": 3, "disagree": 0}, "on_each_pair's_order": {"agree": 3, "disagree": 0}, "mean_difference": -0.229, "mean_absolute_difference_as_percent_of_the_mean_size": 12.4, "mean_absolute_difference_in_changes_between_members_as_percent_of_their_mean_size": 16.6}, "HSE06 against r²SCAN+rVV10": {"on_each_member's_sign": {"agree": 3, "disagree": 0}, "on_each_pair's_order": {"agree": 3, "disagree": 0}, "mean_difference": -0.237, "mean_absolute_difference_as_percent_of_the_mean_size": 12.9, "mean_absolute_difference_in_changes_between_members_as_percent_of_their_mean_size": 17.0}}}, {"quantity": "the film's energy over the compound's usual crystal, against free O2 at 0 K, in meV per cation", "methods_and_checks": ["Single points, in VASP unless another code is named, on r²SCAN+rVV10 structures that the learned potential PET-MAD searched, at 0 K with static nuclei. One-shot HSE06 is HSE06's energy and levels on r²SCAN+rVV10's orbitals, without self-consistency. It hasn't been checked against measurements. A search with twice the effort, from another seed, found a lower form, by over 0.02 J/m², in 3 of 34 films with an ending or moved ions that keep their phase. The largest gain was 0.09 J/m², or 8% of their mean surface energy. The records give the forms so found, but a film with no such start may have missed as much."], "members": [{"member": "HfO2", "note": "The bare film that its change counts from is only metastable, 0.06 J/m² over one that has left the phase, in r²SCAN+rVV10.", "r²SCAN+rVV10": 559.2, "r²SCAN": 523.4, "PBEsol": 478.3, "LDA": 487.1, "one-shot HSE06": 521.0, "HSE06": 519.3}, {"member": "ZrO2", "note": "A film that we count as having left this phase is 0.03 J/m² lower in r²SCAN+rVV10. The bare film that its change counts from is only metastable, 0.03 J/m² over one that has left the phase, in r²SCAN+rVV10.", "r²SCAN+rVV10": 497.5, "r²SCAN": 463.5, "PBEsol": 426.2, "LDA": 435.8, "one-shot HSE06": 468.7, "HSE06": 467.0}, {"member": "Hf0.5Zr0.5O2", "note": "The bare film that its change counts from is only metastable, 0.04 J/m² over one that has left the phase, in r²SCAN+rVV10.", "r²SCAN+rVV10": 526.8, "r²SCAN": 491.8, "PBEsol": 451.3, "LDA": 460.6, "one-shot HSE06": 493.6, "HSE06": 491.8}], "agreement": {"margin": 3.0, "all methods": {"on_each_member's_sign": {"agree": 3, "disagree": 0}, "on_each_pair's_order": {"agree": 3, "disagree": 0}}, "r²SCAN against r²SCAN+rVV10": {"on_each_member's_sign": {"agree": 3, "disagree": 0}, "on_each_pair's_order": {"agree": 3, "disagree": 0}, "mean_difference": -34.9, "mean_absolute_difference_as_percent_of_the_mean_size": 6.6, "mean_absolute_difference_in_changes_between_members_as_percent_of_their_mean_size": 2.9}, "PBEsol against r²SCAN+rVV10": {"on_each_member's_sign": {"agree": 3, "disagree": 0}, "on_each_pair's_order": {"agree": 3, "disagree": 0}, "mean_difference": -75.9, "mean_absolute_difference_as_percent_of_the_mean_size": 14.4, "mean_absolute_difference_in_changes_between_members_as_percent_of_their_mean_size": 15.6}, "LDA against r²SCAN+rVV10": {"on_each_member's_sign": {"agree": 3, "disagree": 0}, "on_each_pair's_order": {"agree": 3, "disagree": 0}, "mean_difference": -66.7, "mean_absolute_difference_as_percent_of_the_mean_size": 12.6, "mean_absolute_difference_in_changes_between_members_as_percent_of_their_mean_size": 16.9}, "one-shot HSE06 against r²SCAN+rVV10": {"on_each_member's_sign": {"agree": 3, "disagree": 0}, "on_each_pair's_order": {"agree": 3, "disagree": 0}, "mean_difference": -33.4, "mean_absolute_difference_as_percent_of_the_mean_size": 6.3, "mean_absolute_difference_in_changes_between_members_as_percent_of_their_mean_size": 15.2}, "HSE06 against r²SCAN+rVV10": {"on_each_member's_sign": {"agree": 3, "disagree": 0}, "on_each_pair's_order": {"agree": 3, "disagree": 0}, "mean_difference": -35.1, "mean_absolute_difference_as_percent_of_the_mean_size": 6.7, "mean_absolute_difference_in_changes_between_members_as_percent_of_their_mean_size": 15.2}}}, {"quantity": "the film's gap, in eV", "methods_and_checks": ["Single points, in VASP unless another code is named, on r²SCAN+rVV10 structures that the learned potential PET-MAD searched, at 0 K with static nuclei. One-shot HSE06 is HSE06's energy and levels on r²SCAN+rVV10's orbitals, without self-consistency. The crystals' ionisation energies in HSE06, one-shot or self-consistent, against 9 from photoemission on oxides and GaN: 7% off on average (our mark is 10%), and 3 are too large in size; the changes between them are 71% off (mark 50%), and 24 of 27 go the right way. This missed our marks. A search with twice the effort, from another seed, found a lower form, by over 0.02 J/m², in 3 of 34 films with an ending or moved ions that keep their phase. The largest gain was 0.09 J/m², or 8% of their mean surface energy. The records give the forms so found, but a film with no such start may have missed as much. One-shot gaps are wider than self-consistent ones by 10% in TiO2, 32% in CeO2, and within 5% of them in our other compounds that had both."], "members": [{"member": "HfO2", "note": "The bare film that its change counts from is only metastable, 0.06 J/m² over one that has left the phase, in r²SCAN+rVV10.", "r²SCAN+rVV10": 4.56, "one-shot HSE06": 5.99, "HSE06": 5.87}, {"member": "ZrO2", "note": "A film that we count as having left this phase is 0.03 J/m² lower in r²SCAN+rVV10. The bare film that its change counts from is only metastable, 0.03 J/m² over one that has left the phase, in r²SCAN+rVV10.", "r²SCAN+rVV10": 4.04, "one-shot HSE06": 5.41, "HSE06": 5.3}, {"member": "Hf0.5Zr0.5O2", "note": "The bare film that its change counts from is only metastable, 0.04 J/m² over one that has left the phase, in r²SCAN+rVV10.", "r²SCAN+rVV10": 3.99, "one-shot HSE06": 5.37, "HSE06": 5.26}], "agreement": {"margin": 0.05, "all methods": {"on_each_member's_sign": {"agree": 3, "disagree": 0}, "on_each_pair's_order": {"agree": 2, "disagree": 0, "too_close_to_tell": 1}}, "one-shot HSE06 against r²SCAN+rVV10": {"on_each_member's_sign": {"agree": 3, "disagree": 0}, "on_each_pair's_order": {"agree": 2, "disagree": 0, "too_close_to_tell": 1}, "mean_difference": 1.39, "mean_absolute_difference_as_percent_of_the_mean_size": 33.2, "mean_absolute_difference_in_changes_between_members_as_percent_of_their_mean_size": 10.5}, "HSE06 against r²SCAN+rVV10": {"on_each_member's_sign": {"agree": 3, "disagree": 0}, "on_each_pair's_order": {"agree": 2, "disagree": 0, "too_close_to_tell": 1}, "mean_difference": 1.28, "mean_absolute_difference_as_percent_of_the_mean_size": 30.5, "mean_absolute_difference_in_changes_between_members_as_percent_of_their_mean_size": 8.8}}}, {"quantity": "the crystal's ionisation energy through the film's faces, as their mean, in eV", "methods_and_checks": ["Single points, in VASP unless another code is named, on r²SCAN+rVV10 structures that the learned potential PET-MAD searched, at 0 K with static nuclei. One-shot HSE06 is HSE06's energy and levels on r²SCAN+rVV10's orbitals, without self-consistency. The crystals' ionisation energies in HSE06, one-shot or self-consistent, against 9 from photoemission on oxides and GaN: 7% off on average (our mark is 10%), and 3 are too large in size; the changes between them are 71% off (mark 50%), and 24 of 27 go the right way. This missed our marks. A search with twice the effort, from another seed, found a lower form, by over 0.02 J/m², in 3 of 34 films with an ending or moved ions that keep their phase. The largest gain was 0.09 J/m², or 8% of their mean surface energy. The records give the forms so found, but a film with no such start may have missed as much. One-shot gaps are wider than self-consistent ones by 10% in TiO2, 32% in CeO2, and within 5% of them in our other compounds that had both."], "members": [{"member": "HfO2", "note": "The bare film that its change counts from is only metastable, 0.06 J/m² over one that has left the phase, in r²SCAN+rVV10.", "r²SCAN+rVV10": 7.82, "one-shot HSE06": 8.57, "HSE06": 8.59}, {"member": "ZrO2", "note": "A film that we count as having left this phase is 0.03 J/m² lower in r²SCAN+rVV10. The bare film that its change counts from is only metastable, 0.03 J/m² over one that has left the phase, in r²SCAN+rVV10.", "r²SCAN+rVV10": 7.69, "one-shot HSE06": 8.43, "HSE06": 8.45}, {"member": "Hf0.5Zr0.5O2", "note": "The bare film that its change counts from is only metastable, 0.04 J/m² over one that has left the phase, in r²SCAN+rVV10.", "r²SCAN+rVV10": 7.74, "one-shot HSE06": 8.49, "HSE06": 8.5}], "agreement": {"margin": 0.05, "all methods": {"on_each_member's_sign": {"agree": 3, "disagree": 0}, "on_each_pair's_order": {"agree": 2, "disagree": 0, "too_close_to_tell": 1}}, "one-shot HSE06 against r²SCAN+rVV10": {"on_each_member's_sign": {"agree": 3, "disagree": 0}, "on_each_pair's_order": {"agree": 2, "disagree": 0, "too_close_to_tell": 1}, "mean_difference": 0.747, "mean_absolute_difference_as_percent_of_the_mean_size": 9.6, "mean_absolute_difference_in_changes_between_members_as_percent_of_their_mean_size": 7.7}, "HSE06 against r²SCAN+rVV10": {"on_each_member's_sign": {"agree": 3, "disagree": 0}, "on_each_pair's_order": {"agree": 2, "disagree": 0, "too_close_to_tell": 1}, "mean_difference": 0.763, "mean_absolute_difference_as_percent_of_the_mean_size": 9.8, "mean_absolute_difference_in_changes_between_members_as_percent_of_their_mean_size": 7.7}}}, {"quantity": "the energy of the change from the bare film, against free O2 at 0 K, in eV for each (O added as a peroxide)", "methods_and_checks": ["Single points, in VASP unless another code is named, on r²SCAN+rVV10 structures that the learned potential PET-MAD searched, at 0 K with static nuclei. One-shot HSE06 is HSE06's energy and levels on r²SCAN+rVV10's orbitals, without self-consistency. It hasn't been checked against measurements. A search with twice the effort, from another seed, found a lower form, by over 0.02 J/m², in 3 of 34 films with an ending or moved ions that keep their phase. The largest gain was 0.09 J/m², or 8% of their mean surface energy. The records give the forms so found, but a film with no such start may have missed as much."], "members": [{"member": "HfO2", "note": "The bare film that its change counts from is only metastable, 0.06 J/m² over one that has left the phase, in r²SCAN+rVV10.", "r²SCAN+rVV10": -0.046, "r²SCAN": 0.087, "PBEsol": -0.065, "LDA": -0.384, "one-shot HSE06": 0.281, "HSE06": 0.277}, {"member": "ZrO2", "note": "A film that we count as having left this phase is 0.03 J/m² lower in r²SCAN+rVV10. The bare film that its change counts from is only metastable, 0.03 J/m² over one that has left the phase, in r²SCAN+rVV10.", "r²SCAN+rVV10": -0.061, "r²SCAN": 0.064, "PBEsol": -0.097, "LDA": -0.417, "one-shot HSE06": 0.234, "HSE06": 0.22}, {"member": "Hf0.5Zr0.5O2", "note": "The bare film that its change counts from is only metastable, 0.04 J/m² over one that has left the phase, in r²SCAN+rVV10.", "r²SCAN+rVV10": -0.054, "r²SCAN": 0.073, "PBEsol": -0.081, "LDA": -0.396, "one-shot HSE06": 0.254, "HSE06": 0.246}], "agreement": {"margin": 0.03, "all methods": {"on_each_member's_sign": {"agree": 0, "disagree": 3}, "on_each_pair's_order": {"agree": 0, "disagree": 0, "too_close_to_tell": 3}}, "r²SCAN against r²SCAN+rVV10": {"on_each_member's_sign": {"agree": 0, "disagree": 3}, "on_each_pair's_order": {"agree": 0, "disagree": 0, "too_close_to_tell": 3}, "mean_difference": 0.128, "mean_absolute_difference_as_percent_of_the_mean_size": 239.1, "mean_absolute_difference_in_changes_between_members_as_percent_of_their_mean_size": null}, "PBEsol against r²SCAN+rVV10": {"on_each_member's_sign": {"agree": 3, "disagree": 0}, "on_each_pair's_order": {"agree": 0, "disagree": 0, "too_close_to_tell": 3}, "mean_difference": -0.0273, "mean_absolute_difference_as_percent_of_the_mean_size": 50.9, "mean_absolute_difference_in_changes_between_members_as_percent_of_their_mean_size": null}, "LDA against r²SCAN+rVV10": {"on_each_member's_sign": {"agree": 3, "disagree": 0}, "on_each_pair's_order": {"agree": 0, "disagree": 0, "too_close_to_tell": 3}, "mean_difference": -0.345, "mean_absolute_difference_as_percent_of_the_mean_size": 643.5, "mean_absolute_difference_in_changes_between_members_as_percent_of_their_mean_size": null}, "one-shot HSE06 against r²SCAN+rVV10": {"on_each_member's_sign": {"agree": 0, "disagree": 3}, "on_each_pair's_order": {"agree": 0, "disagree": 0, "too_close_to_tell": 3}, "mean_difference": 0.31, "mean_absolute_difference_as_percent_of_the_mean_size": 577.6, "mean_absolute_difference_in_changes_between_members_as_percent_of_their_mean_size": null}, "HSE06 against r²SCAN+rVV10": {"on_each_member's_sign": {"agree": 0, "disagree": 3}, "on_each_pair's_order": {"agree": 0, "disagree": 0, "too_close_to_tell": 3}, "mean_difference": 0.301, "mean_absolute_difference_as_percent_of_the_mean_size": 561.5, "mean_absolute_difference_in_changes_between_members_as_percent_of_their_mean_size": null}}}, {"quantity": "the mean surface stress, in N/m", "methods_and_checks": ["Single points, in VASP unless another code is named, on r²SCAN+rVV10 structures that the learned potential PET-MAD searched, at 0 K with static nuclei. One-shot HSE06 is HSE06's energy and levels on r²SCAN+rVV10's orbitals, without self-consistency. It hasn't been checked against measurements. A search with twice the effort, from another seed, found a lower form, by over 0.02 J/m², in 3 of 34 films with an ending or moved ions that keep their phase. The largest gain was 0.09 J/m², or 8% of their mean surface energy. The records give the forms so found, but a film with no such start may have missed as much."], "members": [{"member": "HfO2", "note": "The bare film that its change counts from is only metastable, 0.06 J/m² over one that has left the phase, in r²SCAN+rVV10.", "r²SCAN+rVV10": 1.16}, {"member": "ZrO2", "note": "A film that we count as having left this phase is 0.03 J/m² lower in r²SCAN+rVV10. The bare film that its change counts from is only metastable, 0.03 J/m² over one that has left the phase, in r²SCAN+rVV10.", "r²SCAN+rVV10": 0.73}, {"member": "Hf0.5Zr0.5O2", "note": "The bare film that its change counts from is only metastable, 0.04 J/m² over one that has left the phase, in r²SCAN+rVV10.", "r²SCAN+rVV10": 0.96}]}, {"quantity": "the polar shift in the film's middle, as a percentage of the crystal's", "methods_and_checks": ["Single points, in VASP unless another code is named, on r²SCAN+rVV10 structures that the learned potential PET-MAD searched, at 0 K with static nuclei. One-shot HSE06 is HSE06's energy and levels on r²SCAN+rVV10's orbitals, without self-consistency. It hasn't been checked against measurements. A search with twice the effort, from another seed, found a lower form, by over 0.02 J/m², in 3 of 34 films with an ending or moved ions that keep their phase. The largest gain was 0.09 J/m², or 8% of their mean surface energy. The records give the forms so found, but a film with no such start may have missed as much."], "members": [{"member": "HfO2", "note": "The bare film that its change counts from is only metastable, 0.06 J/m² over one that has left the phase, in r²SCAN+rVV10.", "r²SCAN+rVV10": 89.0}, {"member": "ZrO2", "note": "A film that we count as having left this phase is 0.03 J/m² lower in r²SCAN+rVV10. The bare film that its change counts from is only metastable, 0.03 J/m² over one that has left the phase, in r²SCAN+rVV10.", "r²SCAN+rVV10": 81.0}, {"member": "Hf0.5Zr0.5O2", "note": "The bare film that its change counts from is only metastable, 0.04 J/m² over one that has left the phase, in r²SCAN+rVV10.", "r²SCAN+rVV10": 85.0}]}]}